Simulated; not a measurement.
{"subject": "Diffusion of one W adatom on Ta(110) under 3% of biaxial compression", "series": ["Adatoms on Ta(110) under 3% of biaxial compression, in which the adatom changes", "W adatoms on Ta(110), under strain, in which the biaxial strain changes"], "substrate": "The cell has Ta₆₄ and one adatom, in 11.07 × 11.07 Å at 109°, and is 22.5 Å high. It was cut from the bcc crystal (a = 3.294 Å in r²SCAN+rVV10), with close-packed rows along x, and its lowest 32 atoms are held. The clean slab was relaxed in each semilocal method, also from one random shake, which found nothing lower by over 0.02 eV. No other reconstruction was tried, whatever the real face does.", "method": {"r²SCAN+rVV10": "Plane-wave PAW in the DFT code, with a cutoff of 450 eV (the middle of a smooth one), 3 × 3 k-points centred on Γ, Gaussian smearing of 0.15 eV extrapolated to zero, and a dipole correction. Spin is collinear, with a free moment. Each site and saddle is converged to 0.03 eV/Å on DFT's own forces, and each saddle's DFT curvature along its path is negative or nearly zero, unless a doubt says otherwise. Forces had an SCF tolerance of 1e-6 eV an atom, which is looser than the default. Each energy had the default, and the program's search for lower electronic states.", "PBEsol": "Converged in the same way at its own lattice constant (-0.4%), with a cutoff of 420 eV. Its points began at r²SCAN+rVV10's, and it had no search of its own for other sites or paths.", "RPBE": "Converged in the same way at its own lattice constant (+1.4%), with a cutoff of 420 eV. Its points began at r²SCAN+rVV10's, and it had no search of its own for other sites or paths.", "search": "The learned potential PET-MAD-S v1.6.0 and then PET-OMat-S v1.0.0, corrected to this case's 12 r²SCAN+rVV10 points, proposed the structures. From 6 unlike places it found 1 site and traced 2 paths between sites, and 1 exchange with one surface atom, of which DFT followed the lowest if it came within about 0.6 eV of the hops. Every energy here is DFT's, but which sites a saddle joins, and the stability of each point in other directions, rest on that corrected potential. An exchange that DFT didn't follow can still end far below the adatom's lowest site.", "left_out": "The energies have no zero-point or thermal part, and no spin–orbit coupling. The cell is neutral, and the surface has no defects but those named."}, "known_errors": ["No measurement on a strained, capped, alloyed or partly covered metal was compared. Against 87 measured barriers on flat faces, mostly of metals, r²SCAN+rVV10's median error is 26% (0.08 eV), more often too high than too low, which misses our mark of 20%. Between cases that share an adatom or a substrate and differ by over 0.1 eV, it has the right order in 169 of 186 pairs, with a mean error of 47% of the mean difference. The measurements have errors too, and those of different laboratories sometimes differ severalfold. On the 67 that all three have, the median errors are 25% in r²SCAN+rVV10, 26% in PBEsol and 19% in RPBE.", "Against 26 measured adsorption energies of metal atoms, nearly all on metals, r²SCAN+rVV10's median error is 26% (0.53 eV; always guessing the measured median gives 15%), and it binds too strongly in 21. That misses our mark of 10%.", "A harder search from other starts, begun on another potential, was made for 24 random cases of this sort. It changed none of 31 barriers by over 0.03 eV, and 2 more had a value in only one of the searches. Rearranged structures are only met by chance, and it met one over 0.1 eV below the usual search's lowest in 1 of those cases. In one its lowest site was 1.6 eV (20%) higher.", "In 15 random cases on flat metals, two more layers with a finer k-mesh and more vacuum changed barriers by a mean of 0.01 eV (2% of their mean size) and at most 0.03 eV, and adsorption energies by a mean of 0.04 eV (1% or less of their mean size) and at most 0.14 eV. In 1 case the larger cell gave no barrier. In one more the two cells' lowest sites were unlike structures, 2.8 eV apart.", "In 11 random cases on flat metals, a wider cell changed barriers by a mean of 0.01 eV (3% of their mean size) and at most 0.07 eV, and adsorption energies by a mean of 0.04 eV (1% of their mean size) and at most 0.11 eV. In one more the two cells' lowest sites were unlike structures, 1.1 eV apart."], "meanings": "An adsorption energy is from the clean slab and the free atom, and is negative where the atom binds. A barrier for hopping is the highest saddle on the lowest route that was found from the adatom's lowest site to a copy of it, less that site's energy. A structure counts as rearranged, and not as a site, if an atom of the slab has left its place, or if the adatom lies over 2 Å below where it would touch the slab from above (by covalent radii).", "energies_eV": {"barrier for hopping, in the easiest direction": {"r²SCAN+rVV10": 0.728, "PBEsol": 0.731, "RPBE": 0.705}, "adsorption energy": {"r²SCAN+rVV10": -6.459, "PBEsol": -7.171, "RPBE": -6.059}}, "agreement_between_methods": ["The barrier for hopping spans 0.026 eV among these 3 methods, or 4% of their mean size.", "The adsorption energy spans 1.112 eV among these 3 methods, or 17% of their mean size.", "They agree on the sign of each energy that more than one of them gives."], "rates_per_second": {"about": "At 25, 100, 250 and 400 °C, for crossing one copy of that saddle from the site that its barrier counts from, by transition-state theory with no tunnelling or recrossing. Every method takes r²SCAN+rVV10's prefactors, which treat the adatom alone, on a held slab, as a quantum harmonic oscillator. The prefactors haven't been checked against measurements, and an error of 0.1 eV in a barrier changes a rate 49-fold at 25 °C and 5.6-fold at 400 °C.", "hopping, in the easiest direction": {"prefactor": "2.1e12, 2.1e12, 2.1e12, 2.1e12 (from vibrations of 2.1, 3.1 and 5.1 THz at the site, and 3.1 and 5.3 THz across the saddle)", "r²SCAN+rVV10": "1.0e0, 3.1e2, 2.0e5, 7.4e6", "PBEsol": "9.2e-1, 2.8e2, 1.9e5, 7.0e6", "RPBE": "2.5e0, 6.3e2, 3.4e5, 1.1e7", "fastest_over_slowest": "2.8, 2.2, 1.8, 1.6"}}, "routes_in_r²SCAN+rVV10": {"barrier for hopping, in the easiest direction": "Routes of this height span the whole plane. On the corrected potential one of them has 1 move, of 2.8 Å, and advances by (2.8, 0.0) Å."}, "sites_and_saddles_in_r²SCAN+rVV10": {"lowest site": {"place": "a long bridge (the lattice's own site)", "nearest_neighbours_A": "2 Ta at 2.49, 2 Ta at 2.75", "height_over_the_clean_slab's_outermost_atom_A": 1.7, "most_displaced_atom_of_the_slab": "Ta, by 0.16 Å", "adatom's_Bader_charge_e": -0.63, "adatom's_Hirshfeld_moment_muB": 0.0, "change_in_the_work_function_eV": -0.38, "atoms_around_the_adatom_A": "W 0.00 0.00 0.00; Ta -0.99 -1.39 -1.81; Ta 0.99 1.40 -1.81; Ta 1.84 -1.30 -1.58; Ta -1.84 1.30 -1.58; Ta 0.00 0.00 -4.12"}, "saddle of the hop": {"energy_over_the_lowest_site_eV": 0.728, "place": "a short bridge", "nearest_neighbours_A": "2 Ta at 2.44", "height_over_the_clean_slab's_outermost_atom_A": 1.81, "most_displaced_atom_of_the_slab": "Ta, by 0.17 Å", "adatom's_Bader_charge_e": -0.54, "adatom's_Hirshfeld_moment_muB": 0.0, "change_in_the_work_function_eV": -0.4, "adatom's_rough_share_of_the_motion_along_the_path": 0.91, "atoms_around_the_adatom_A": "W 0.00 0.00 0.00; Ta -0.51 1.42 -1.91; Ta 0.51 -1.41 -1.92; Ta -2.22 -1.21 -1.69; Ta 2.22 1.22 -1.70; Ta 3.30 -1.33 -1.78; Ta -3.30 1.33 -1.78"}}, "clean_surface": {"work_function_eV": {"r²SCAN+rVV10": 5.13, "PBEsol": 4.97, "RPBE": 4.76}, "top_layer's_d_band_centre_from_the_Fermi_level_eV": {"r²SCAN+rVV10": {"Ta": 1.27}}}, "free_atom": {"moment_muB": {"r²SCAN+rVV10": 6.0, "PBEsol": 6.0, "RPBE": 6.0}, "note": "Each is that method's lowest state, while the real atom has 4 unpaired electrons (by ASE's table)."}, "run_times": ["r²SCAN+rVV10 relaxation of a bulk metal in the DFT code (1 atoms): 12 s on 8 vCPUs (AMD EPYC).", "r²SCAN+rVV10 relaxation of a clean slab (64 atoms): 727 s on 16 vCPUs (AMD EPYC).", "search for sites and paths on the learned potential PET-MAD-S v1.6.0 (65 atoms): 228 s on 8 vCPUs (AMD EPYC).", "r²SCAN+rVV10 single points that steer the search in the DFT code, 4 runs (65 atoms): 794 to 1,598 s each on 16 vCPUs (AMD EPYC 9755, Intel Xeon, Intel Xeon Platinum 8488C).", "search for sites and paths on the learned potential PET-OMat-S v1.0.0, corrected to the DFT points so far, 3 runs (65 atoms): 107 to 228 s each on 8 vCPUs (AMD EPYC).", "r²SCAN+rVV10 points that settle a minimum, and its search for lower states, in the DFT code (65 atoms): 1,227 s on 16 vCPUs (AMD EPYC).", "r²SCAN+rVV10 points that settle a saddle, and its search for lower states, in the DFT code (65 atoms): 3,510 s on 16 vCPUs (AMD EPYC).", "r²SCAN+rVV10 single point of a clean slab, with the search for lower states, in the DFT code (64 atoms): 2,600 s on 16 vCPUs (Intel Xeon).", "r²SCAN+rVV10 states of a free atom in the DFT code (1 atoms): 31 s on 8 vCPUs (AMD EPYC).", "r²SCAN+rVV10 single points for the adatom's vibrations in the DFT code, 2 runs (65 atoms): 399 to 670 s each on 16 vCPUs (AMD EPYC, AMD EPYC 9755).", "PBEsol relaxation of a bulk metal in the DFT code (1 atoms): 8 s on 8 vCPUs (AMD EPYC).", "PBEsol relaxation of a clean slab, 2 runs (64 atoms): 57 to 420 s each on 16 vCPUs (AMD EPYC, AMD EPYC 9755).", "PBEsol single point of a clean slab, with the search for lower states, in the DFT code (64 atoms): 898 s on 16 vCPUs (AMD EPYC 9755).", "PBEsol states of a free atom in the DFT code (1 atoms): 13 s on 8 vCPUs (AMD EPYC).", "PBEsol points that settle a minimum, and its search for lower states, in the DFT code (65 atoms): 437 s on 16 vCPUs (AMD EPYC).", "PBEsol points that settle a saddle, and its search for lower states, in the DFT code (65 atoms): 3,710 s on 16 vCPUs (Intel Xeon).", "RPBE relaxation of a bulk metal in the DFT code (1 atoms): 9 s on 8 vCPUs (AMD EPYC).", "RPBE relaxation of a clean slab, 2 runs (64 atoms): 37 to 647 s each on 16 vCPUs (AMD EPYC, Intel Xeon).", "RPBE single point of a clean slab, with the search for lower states, in the DFT code (64 atoms): 1,625 s on 16 vCPUs (Intel Xeon).", "RPBE states of a free atom in the DFT code (1 atoms): 13 s on 8 vCPUs (AMD EPYC).", "RPBE points that settle a minimum, and its search for lower states, in the DFT code (65 atoms): 876 s on 16 vCPUs (AMD EPYC).", "RPBE points that settle a saddle, and its search for lower states, in the DFT code (65 atoms): 3,645 s on 16 vCPUs (Intel Xeon)."]}